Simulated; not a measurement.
{"formula": "RbAg2PSe3S", "space_group": "Cm", "property": "band gap", "method": {"name": "HSE06, without phonons or spin–orbit coupling, but for the values that name the coupling", "program": "dft", "known_error": "In our tests on 80 compounds of Cu or Ag, HSE06 missed the measured gap by 0.35 eV on average, and was usually too narrow."}, "notes": ["Coordinates of k are in the reciprocal axes of the conventional cell."], "caution": "The crystal's structure or ground state is in some doubt; see the notes after the results.", "structure": {"cell": {"a": 8.505, "b": 9.726, "c": 6.237, "beta": 129.24}, "sites": [["Rb", "2a", 0, 0, 0], ["Ag", "4b", 0.0597, 0.2513, 0.5911], ["P", "2a", 0.5379, 0, 0.0799], ["Se", "2a", 0.2264, 0, 0.6756], ["Se", "4b", 0.1946, 0.3118, 0.1011], ["S", "2a", 0.5324, 0, 0.4035]], "relaxed_in": "r²SCAN+rVV10", "starting_structure": "a calculated one from the Open Quantum Materials Database"}, "values": {"band_gap_eV": 1.62, "gap_type": "indirect", "valence_top_at": "zone-boundary point k = (1, 0, −0.5)", "conduction_bottom_at": "Γ", "least_direct_gap_eV": 2.14, "least_direct_gap_at": "zone-boundary point k = (1, 0, −0.5)", "band_gap_with_spin_orbit_eV": 1.62}, "ground_state": {"method": "r²SCAN+rVV10", "program": "dft", "energy_above_hull_meV_per_atom": 13, "band_gap_eV": 1.02, "magnetic_order": "none"}, "notes_on_the_results": {"notes": ["Spin–orbit coupling doesn't change the gap in r²SCAN on this structure, and so is taken not to change HSE06's.", "The remaining notes are on the crystal's structure and ground state.", "The crystal's relaxation moved far from the starting structure."]}, "run_times": {"this_property": ["HSE06 single point with band energies (8 atoms, 80 k-points, bands at 3 k-points): 48 s on 16 vCPUs (Intel Xeon).", "r²SCAN single point, 2 runs (8 atoms): 8 s (48 k-points) and 25 s (192 k-points) on 4 vCPUs (Intel Xeon).", "r²SCAN single point with band energies, 2 runs (8 atoms, 48 k-points): 14 s (bands at 10 k-points) and 32 s (bands at 89 k-points) on 4 vCPUs (Intel Xeon).", "r²SCAN+SOC single point with band energies (8 atoms, 48 k-points, with a search for the band edges over many further k-points): 54 s on 16 vCPUs (Intel Xeon).", "Together these used 32 vCPU-minutes.", "Of these, the runs added for a study of the band edges with spin–orbit coupling (methods run: r²SCAN, r²SCAN+SOC) used 20 vCPU-minutes.", "A calculation may also rest on runs that weren't added for it."]}}